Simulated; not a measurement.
{"material": "TaNi₃ on AlGaN₂(0001)", "family": "contacts to nitride semiconductors", "design": {"semiconductor": "AlGaN2", "face": "(0001)", "contact": "TaNi3"}, "name": "TaNi₃ on AlGaN₂(0001)", "semiconductor": "AlGaN2", "semiconductor_face": "(0001)", "contact": "TaNi3", "contact_structure": "relaxed from COD 1522612", "contact_space_group": "I4/mmm", "spin": "none, so any magnetic order is left out", "terminating_element": null, "segregated_element": null, "method": "Periodic cells of alternating semiconductor and contact, each with two interfaces and its own orientation of the contact, which takes the strain. The learned potential PET-MAD chose each cell's endings and arrangement. Our DFT code then relaxed all but the semiconductor's middle in r²SCAN (PAW, 480 eV). A barrier joins r²SCAN's Fermi level to the bulk's HSE06 band edges through the electrostatic potential in that middle, with spin–orbit coupling in the valence edge. It is the named face's, and the interface energy is the mean of that face's and the opposite one's. The interface energy is against the bulk semiconductor and the strained contact, whose strain energy is the learned potential's, at the chemical potentials given, which are in the middle of any range that is left free, and against the pure element for any added atoms. That with no reservoir has each cell at the potentials that favour it least, of those that the two crystals allow with the difference between the two mixed elements held as given. A relaxation has settled once its forces are under 0.12 eV/Å and the next step promises under 0.03 eV, or once they are under 0.35 eV/Å and two steps have gained under 0.03 eV.", "check_against_measurements": {"summary": "This method failed its comparison with measurements on such contacts. Against published electron barriers of 13 contacts on GaN and AlN, it was 1.16 eV off (root mean square), though studies of n-type and p-type layers differ by more than that among themselves. Within one study, the difference between two contacts was 1.00 eV off, which is worse than the 0.42 eV of predicting none. AlGaN₂, BN, most compounds and interface energies are unchecked. That comparison came before the search was made to favour stoichiometric faces, and a rerun of most of its cases was still worse than predicting none. The calculated gaps of GaN and AlN are 3.15 and 5.61 eV, against a measured 3.43 (Liu et al., MRS Proceedings) and 6.02 (Physical Review B 82, 075208, 2010). So these values are this method's, and aren't known to be a real contact's.", "properties": {}}, "notes": ["with one cell, the barrier is that of the arrangement found, and another search could give a different one", "across this face the ordered alloy is a stack of pure planes, and each face is tried with only three of its four endings, so which parent compound's layer the contact meets, and a surplus of up to a plane, needn't be a preference", "on this polar face the barrier is rough, as the potential's slope in the semiconductor's middle is followed in a straight line to the face", "every interface is clean and at 0 K; the search lets the outer 3 to 4 Å of each crystal mix, which for a reactive metal can take up most or all of the contact, as that may be only 11 Å thick", "the search is short and can miss the lowest arrangement, and the barriers have no image lowering or band bending", "the k-mesh is shifted to leave out the zone's centre, so states at a band's very edge aren't sampled; a negative barrier means that the Fermi level lies in the band, and its size is rough", "VASP supplied the band edges' small steps from the k-mesh to the true extrema, and the spin–orbit shift", "the two mixed elements' chemical potentials differ as the energies of formation of AlN and GaN do, or as nearly as the contact allows", "in choosing the cells, any more or less N than a stoichiometric face has was priced at whichever end of the semiconductor's range of chemical potentials favours it least", "AlGaN₂ is an ordered crystal, which stands for the alloy with equal parts", "the search could add or remove outer atoms, so the element that meets the contact needn't be the one that usually ends this face"], "electron_barrier_eV": 1.46, "hole_barrier_eV": 2.73, "hse06_band_gap_eV": 4.18, "interface_energy_J_per_m2": 2.68, "interface_energy_with_no_reservoir_J_per_m2": 2.81, "values_are": "means over the cells", "cells_without_a_result": 0, "barrier_standard_error_eV": 0.27, "barrier_standard_error_is": "from the 0.27 eV by which such a contact's cells usually scatter", "chemical_potentials_against_the_elements_eV": {"Al": -2.6, "Ga": -0.65, "N": -0.65, "Ta": -0.68, "Ni": -0.23}, "cells": [{"contact_face": "(103)", "contact_strains_percent": [0.9, -4.0], "area_angstrom2": 68.5, "formula": "Al32Ga40N73Ni52Ta18", "electron_barrier_eV": 1.46, "hole_barrier_eV": 2.73, "interface_energy_J_per_m2": 2.68, "rough_electron_barrier_at_the_opposite_face_eV": 2.08, "k_mesh": [4, 4, 1], "largest_force_eV_per_angstrom": 0.081, "relaxation_settled": true, "thickest_mixed_layer_angstrom": 0.2, "contact_atoms": 70, "contact_atoms_over_3.6_angstrom_from_the_semiconductors": 45, "structure_from_the_learned_potential": {"lattice_angstrom": [[-1.573, 8.172, 0.0], [-7.864, -2.724, 0.0], [-4.504, 1.643, 35.838]], "species": ["Ta", "Ta", "Ta", "Ni", "Ni", "Ni", "Ni", "Ni", "Ni", "Ni", "Ni", "Ni", "Ta", "Ta", "Ta", "Ni", "Ni", "Ni", "Ni", "Ni", "N", "N", "N", "N", "N", "N", "N", "Ga", "Ga", "Ga", "Ga", "Ga", "N", "Ga", "Ga", "Ga", "N", "N", "N", "N", "N", "N", "N", "N", "Al", "Al", "Al", "Al", "Al", "Al", "Al", "Al", "N", "N", "N", "N", "N", "N", "N", "N", "Ga", "Ga", "Ga", "Ga", "Ga", "Ga", "Ga", "Ga", "N", "N", "N", "N", "N", "N", "N", "N", "Al", "Al", "Al", "Al", "Al", "Al", "Al", "Al", "N", "N", "N", "N", "N", "N", "N", "N", "Ga", "Ga", "Ga", "Ga", "Ga", "Ga", "Ga", "Ga", "N", "N", "N", "N", "N", "N", "N", "N", "Al", "Al", "Al", "Al", "Al", "Al", "Al", "Al", "N", "N", "N", "N", "N", "N", "N", "N", "Ga", "Ga", "Ga", "Ga", "Ga", "Ga", "Ga", "Ga", "Al", "Al", "Al", "N", "N", "N", "N", "N", "N", "N", "Al", "N", "Al", "Al", "Al", "Al", "N", "N", "Ga", "Ga", "N", "Ga", "N", "N", "Ga", "N", "N", "Ga", "Ga", "Ga", "N", "Ga", "Ni", "Ni", "N", "Ta", "Ta", "Ta", "Ni", "Ni", "Ni", "Ni", "Ni", "Ni", "Ni", "Ni", "Ni", "Ta", "Ta", "Ta", "Ni", "Ni", "Ni", "Ni", "Ni", "Ni", "Ni", "Ni", "Ni", "Ta", "Ta", "Ta", "Ni", "Ni", "Ni", "Ni", "Ni", "Ni", "Ni", "Ni", "Ni", "Ta", "Ta", "Ta", "Ni", "Ni", "Ni", "Ni", "Ni", "Ni", "Ni", "Ni", "Ni"], "cartesian_positions_angstrom": [[-7.117, -1.508, -14.896], [-2.422, 2.991, -14.834], [-5.57, 4.827, -14.842], [-5.901, 0.619, -14.404], [-1.272, 5.143, -14.186], [-4.27, 6.89, -14.169], [-4.737, 2.63, -14.048], [-7.913, 4.503, -13.821], [-1.504, 0.8, -13.784], [-5.063, -1.484, -13.438], [-8.149, 0.259, -13.428], [-3.559, 4.676, -13.167], [-7.154, 2.49, -12.588], [-3.648, 0.474, -12.564], [-2.283, 6.814, -12.485], [-7.292, -1.876, -12.445], [-5.959, 4.7, -12.328], [-2.38, 2.611, -12.327], [-6.109, 0.272, -12.077], [-4.776, 2.6, -11.854], [-3.063, 5.567, -10.753], [-1.606, 8.072, -10.704], [-7.838, 2.695, -10.647], [-3.171, 0.002, -10.6], [-6.256, 5.416, -10.534], [-1.637, 2.713, -10.526], [-6.314, -0.022, -10.292], [-1.584, 4.538, -9.965], [-7.937, -0.942, -9.933], [-7.845, 4.531, -9.931], [-4.64, 4.635, -9.867], [-4.721, -0.972, -9.864], [-4.711, 2.75, -10.065], [-3.184, 7.29, -9.823], [-3.117, 1.793, -9.741], [-6.325, 1.805, -9.712], [-1.577, 4.548, -7.964], [-7.87, 4.534, -7.952], [-7.881, -0.935, -7.938], [-3.148, 7.269, -7.91], [-4.705, -0.916, -7.897], [-4.687, 4.59, -7.887], [-3.125, 1.784, -7.818], [-6.33, 1.817, -7.8], [-4.716, 2.742, -7.336], [-6.303, -0.024, -7.327], [-6.286, 5.444, -7.328], [-1.559, 2.726, -7.322], [-7.855, -2.721, -7.328], [-3.128, 5.449, -7.306], [-7.893, 2.734, -7.304], [-3.154, -0.016, -7.271], [-6.294, -0.011, -5.434], [-7.879, 2.733, -5.423], [-3.145, -0.011, -5.402], [-4.717, 2.731, -5.436], [-6.299, 5.442, -5.438], [-0.001, -0.001, -5.442], [-1.565, 2.734, -5.433], [-3.137, 5.452, -5.427], [-7.864, -0.908, -4.757], [-1.573, 4.541, -4.747], [-4.725, -0.916, -4.753], [-6.291, 1.816, -4.772], [-7.867, 4.543, -4.753], [-3.139, 7.264, -4.748], [-3.146, 1.822, -4.764], [-4.719, 4.542, -4.762], [-7.864, -0.908, -2.798], [-1.573, 4.54, -2.798], [-4.718, -0.908, -2.798], [-6.291, 1.816, -2.798], [-7.864, 4.54, -2.798], [-3.145, 7.264, -2.798], [-3.145, 1.816, -2.798], [-4.718, 4.54, -2.798], [-6.291, 0.0, -2.226], [-7.864, 2.724, -2.226], [-3.145, 0.0, -2.226], [-4.718, 2.724, -2.226], [-6.291, 5.448, -2.226], [0.0, 0.0, -2.226], [-1.573, 2.724, -2.226], [-3.145, 5.448, -2.226], [-6.291, 0.0, -0.334], [-7.864, 2.724, -0.334], [-3.145, 0.0, -0.334], [-4.718, 2.724, -0.334], [-6.291, 5.448, -0.334], [0.0, 0.0, -0.334], [-1.573, 2.724, -0.334], [-3.145, 5.448, -0.334], [-7.864, -0.908, 0.334], [-1.573, 4.54, 0.334], [-4.718, -0.908, 0.334], [-6.291, 1.816, 0.334], [-7.864, 4.54, 0.334], [-3.145, 7.264, 0.334], [-3.145, 1.816, 0.334], [-4.718, 4.54, 0.334], [-7.864, -0.908, 2.3], [-1.573, 4.54, 2.3], [-4.718, -0.908, 2.3], [-6.291, 1.816, 2.3], [-7.864, 4.54, 2.3], [-3.145, 7.264, 2.3], [-3.145, 1.816, 2.3], [-4.718, 4.54, 2.3], [-6.291, 0.0, 2.872], [-7.864, 2.724, 2.872], [-3.145, 0.0, 2.872], [-4.718, 2.724, 2.872], [-6.291, 5.448, 2.872], [0.0, 0.0, 2.872], [-1.573, 2.724, 2.872], [-3.145, 5.448, 2.872], [-6.3, -0.004, 4.772], [-7.862, 2.724, 4.816], [-3.143, 0.006, 4.785], [-4.711, 2.72, 4.776], [-6.287, 5.449, 4.771], [-0.008, 0.014, 4.774], [-1.572, 2.72, 4.771], [-3.152, 5.447, 4.773], [-7.87, -0.898, 5.448], [-1.599, 4.522, 5.394], [-4.724, -0.905, 5.412], [-6.262, 1.798, 5.404], [-7.87, 4.574, 5.387], [-3.141, 7.261, 5.424], [-3.137, 1.824, 5.44], [-4.721, 4.533, 5.426], [-4.711, 2.724, 8.002], [-7.867, 2.731, 7.621], [-0.005, 0.023, 7.979], [-4.739, -0.91, 7.37], [-4.719, 4.52, 7.396], [-1.571, 4.535, 7.406], [-7.87, -0.894, 7.425], [-6.284, 1.807, 7.443], [-3.128, 7.246, 7.401], [-3.13, 1.843, 7.425], [-3.156, -0.004, 7.88], [-7.873, 4.551, 7.399], [-6.281, 5.45, 7.933], [-6.292, -0.024, 8.014], [-3.151, 5.422, 7.964], [-1.552, 2.746, 8.04], [-3.147, -0.015, 9.728], [-6.281, 5.427, 9.794], [-3.169, 7.223, 10.35], [-7.85, 4.835, 10.71], [-6.312, -0.037, 9.909], [-3.069, 1.744, 10.448], [-3.157, 5.369, 9.85], [-1.553, 2.795, 9.964], [-4.579, -0.969, 10.576], [-1.582, 8.224, 9.885], [-4.722, 2.685, 9.932], [-6.253, 1.727, 10.669], [-7.894, -0.862, 10.776], [-4.796, 4.495, 10.645], [-7.923, 2.772, 10.824], [-1.796, 4.493, 10.945], [-3.685, 5.866, 12.253], [-5.942, -0.154, 12.271], [-2.782, 1.105, 12.384], [-1.156, -0.033, 12.905], [-4.568, 1.853, 12.954], [-7.61, 3.221, 12.806], [-6.419, 5.492, 12.93], [-3.203, 3.89, 13.325], [-7.91, -0.677, 13.36], [-3.656, -0.542, 13.074], [-6.713, 1.383, 14.066], [-1.914, 5.968, 13.917], [-8.497, 5.281, 14.308], [-5.554, 3.602, 14.379], [-2.368, 1.708, 14.314], [-1.16, 3.808, 14.865], [-4.345, 5.764, 14.692], [-5.659, -0.778, 14.706], [-1.44, -0.399, 15.349], [-4.616, 1.416, 15.408], [-7.757, 3.2, 15.434], [-6.508, 5.347, 15.906], [-8.036, -1.022, 15.791], [-3.441, 3.563, 15.819], [-6.874, 1.051, 16.464], [-2.208, 5.631, 16.391], [-3.718, -0.701, 16.4], [-2.48, 1.436, 16.875], [-5.673, 3.199, 16.93], [-8.808, 5.02, 16.872], [-1.28, 3.527, 17.404], [-4.451, 5.351, 17.374], [-5.987, -1.036, 17.386], [-7.936, 2.882, 17.954], [-3.235, 7.459, 17.911], [-4.769, 1.081, 17.945], [-8.272, -1.344, 18.413], [-3.567, 3.21, 18.399], [-6.728, 5.002, 18.441], [-3.949, -1.047, 18.971], [-7.034, 0.738, 18.989], [-2.362, 5.328, 18.93], [-2.704, 1.072, 19.442], [-5.838, 2.867, 19.472], [-9.0, 4.702, 19.397], [-1.465, 3.174, 19.937], [-4.651, 5.002, 19.945], [-6.207, -1.386, 20.04], [-3.481, 7.097, 20.488], [-4.996, 0.701, 20.564], [-8.101, 2.491, 20.505]]}, "structure_relaxed_in_r2scan": {"lattice_angstrom": [[-1.573, 8.172, 0.0], [-7.864, -2.724, 0.0], [-4.47, 1.657, 35.804]], "species": ["Ta", "Ta", "Ta", "Ni", "Ni", "Ni", "Ni", "Ni", "Ni", "Ni", "Ni", "Ni", "Ta", "Ta", "Ta", "Ni", "Ni", "Ni", "Ni", "Ni", "N", "N", "N", "N", "N", "N", "N", "Ga", "Ga", "Ga", "Ga", "Ga", "N", "Ga", "Ga", "Ga", "N", "N", "N", "N", "N", "N", "N", "N", "Al", "Al", "Al", "Al", "Al", "Al", "Al", "Al", "N", "N", "N", "N", "N", "N", "N", "N", "Ga", "Ga", "Ga", "Ga", "Ga", "Ga", "Ga", "Ga", "N", "N", "N", "N", "N", "N", "N", "N", "Al", "Al", "Al", "Al", "Al", "Al", "Al", "Al", "N", "N", "N", "N", "N", "N", "N", "N", "Ga", "Ga", "Ga", "Ga", "Ga", "Ga", "Ga", "Ga", "N", "N", "N", "N", "N", "N", "N", "N", "Al", "Al", "Al", "Al", "Al", "Al", "Al", "Al", "N", "N", "N", "N", "N", "N", "N", "N", "Ga", "Ga", "Ga", "Ga", "Ga", "Ga", "Ga", "Ga", "Al", "Al", "Al", "N", "N", "N", "N", "N", "N", "N", "Al", "N", "Al", "Al", "Al", "Al", "N", "N", "Ga", "Ga", "N", "Ga", "N", "N", "Ga", "N", "N", "Ga", "Ga", "Ga", "N", "Ga", "Ni", "Ni", "N", "Ta", "Ta", "Ta", "Ni", "Ni", "Ni", "Ni", "Ni", "Ni", "Ni", "Ni", "Ni", "Ta", "Ta", "Ta", "Ni", "Ni", "Ni", "Ni", "Ni", "Ni", "Ni", "Ni", "Ni", "Ta", "Ta", "Ta", "Ni", "Ni", "Ni", "Ni", "Ni", "Ni", "Ni", "Ni", "Ni", "Ta", "Ta", "Ta", "Ni", "Ni", "Ni", "Ni", "Ni", "Ni", "Ni", "Ni", "Ni"], "cartesian_positions_angstrom": [[-7.146, -1.515, -14.907], [-2.441, 2.979, -14.844], [-5.598, 4.818, -14.862], [-5.922, 0.622, -14.437], [-1.275, 5.148, -14.208], [-4.296, 6.898, -14.187], [-4.775, 2.616, -14.08], [-7.927, 4.491, -13.844], [-1.546, 0.796, -13.825], [-5.077, -1.492, -13.464], [-8.168, 0.277, -13.464], [-3.568, 4.668, -13.216], [-7.153, 2.501, -12.588], [-3.655, 0.49, -12.548], [-2.311, 6.81, -12.535], [-7.351, -1.905, -12.503], [-5.964, 4.725, -12.328], [-2.346, 2.623, -12.32], [-6.136, 0.239, -12.103], [-4.716, 2.7, -11.899], [-3.058, 5.584, -10.7], [-1.602, 8.088, -10.657], [-7.822, 2.686, -10.644], [-3.189, 0.012, -10.596], [-6.247, 5.405, -10.499], [-1.642, 2.72, -10.486], [-6.314, -0.017, -10.303], [-1.583, 4.549, -9.959], [-7.936, -0.948, -9.94], [-7.85, 4.532, -9.938], [-4.623, 4.636, -9.882], [-4.726, -0.974, -9.868], [-4.722, 2.743, -10.097], [-3.178, 7.306, -9.829], [-3.127, 1.799, -9.747], [-6.321, 1.802, -9.725], [-1.573, 4.553, -7.944], [-7.869, 4.533, -7.937], [-7.879, -0.929, -7.924], [-3.154, 7.275, -7.897], [-4.706, -0.915, -7.888], [-4.683, 4.579, -7.879], [-3.132, 1.788, -7.81], [-6.325, 1.818, -7.798], [-4.716, 2.742, -7.33], [-6.303, -0.022, -7.329], [-6.283, 5.441, -7.337], [-1.56, 2.728, -7.328], [-7.857, -2.72, -7.332], [-3.128, 5.453, -7.311], [-7.889, 2.735, -7.303], [-3.155, -0.014, -7.273], [-6.292, -0.01, -5.426], [-7.875, 2.731, -5.413], [-3.145, -0.01, -5.393], [-4.717, 2.73, -5.424], [-6.296, 5.441, -5.433], [0.0, -0.001, -5.434], [-1.566, 2.733, -5.426], [-3.136, 5.453, -5.419], [-7.864, -0.909, -4.764], [-1.572, 4.54, -4.753], [-4.724, -0.918, -4.759], [-6.291, 1.815, -4.775], [-7.865, 4.543, -4.759], [-3.138, 7.264, -4.754], [-3.144, 1.822, -4.768], [-4.718, 4.543, -4.767], [-7.864, -0.908, -2.798], [-1.573, 4.54, -2.798], [-4.718, -0.908, -2.798], [-6.291, 1.816, -2.798], [-7.864, 4.54, -2.798], [-3.145, 7.264, -2.798], [-3.145, 1.816, -2.798], [-4.718, 4.54, -2.798], [-6.291, 0.0, -2.226], [-7.864, 2.724, -2.226], [-3.145, 0.0, -2.226], [-4.718, 2.724, -2.226], [-6.291, 5.448, -2.226], [0.0, 0.0, -2.226], [-1.573, 2.724, -2.226], [-3.145, 5.448, -2.226], [-6.291, 0.0, -0.334], [-7.864, 2.724, -0.334], [-3.145, 0.0, -0.334], [-4.718, 2.724, -0.334], [-6.291, 5.448, -0.334], [0.0, 0.0, -0.334], [-1.573, 2.724, -0.334], [-3.145, 5.448, -0.334], [-7.864, -0.908, 0.334], [-1.573, 4.54, 0.334], [-4.718, -0.908, 0.334], [-6.291, 1.816, 0.334], [-7.864, 4.54, 0.334], [-3.145, 7.264, 0.334], [-3.145, 1.816, 0.334], [-4.718, 4.54, 0.334], [-7.864, -0.908, 2.3], [-1.573, 4.54, 2.3], [-4.718, -0.908, 2.3], [-6.291, 1.816, 2.3], [-7.864, 4.54, 2.3], [-3.145, 7.264, 2.3], [-3.145, 1.816, 2.3], [-4.718, 4.54, 2.3], [-6.291, 0.0, 2.872], [-7.864, 2.724, 2.872], [-3.145, 0.0, 2.872], [-4.718, 2.724, 2.872], [-6.291, 5.448, 2.872], [0.0, 0.0, 2.872], [-1.573, 2.724, 2.872], [-3.145, 5.448, 2.872], [-6.301, 0.013, 4.767], [-7.86, 2.723, 4.772], [-3.143, 0.001, 4.768], [-4.729, 2.714, 4.77], [-6.3, 5.441, 4.765], [0.009, 0.003, 4.769], [-1.566, 2.733, 4.766], [-3.136, 5.44, 4.767], [-7.864, -0.904, 5.434], [-1.558, 4.542, 5.447], [-4.733, -0.908, 5.4], [-6.302, 1.818, 5.462], [-7.868, 4.527, 5.445], [-3.134, 7.259, 5.412], [-3.139, 1.829, 5.414], [-4.719, 4.535, 5.407], [-4.707, 2.727, 7.954], [-7.879, 2.732, 8.086], [0.002, 0.018, 7.968], [-4.741, -0.911, 7.345], [-4.722, 4.53, 7.357], [-1.552, 4.55, 7.425], [-7.863, -0.9, 7.397], [-6.31, 1.821, 7.459], [-3.131, 7.254, 7.371], [-3.128, 1.837, 7.372], [-3.159, -0.004, 7.852], [-7.873, 4.521, 7.424], [-6.288, 5.447, 7.922], [-6.29, -0.017, 8.004], [-3.156, 5.426, 7.934], [-1.551, 2.741, 7.998], [-3.152, -0.008, 9.691], [-6.274, 5.439, 9.782], [-3.181, 7.237, 10.327], [-7.847, 4.741, 10.639], [-6.288, -0.042, 9.895], [-3.061, 1.748, 10.412], [-3.185, 5.389, 9.808], [-1.543, 2.766, 9.906], [-4.582, -0.964, 10.551], [-1.581, 8.222, 9.87], [-4.669, 2.703, 9.851], [-6.23, 1.784, 10.57], [-7.888, -0.876, 10.736], [-4.796, 4.485, 10.618], [-7.914, 2.742, 10.141], [-1.732, 4.52, 10.74], [-3.672, 5.864, 12.182], [-5.955, -0.118, 12.203], [-2.812, 1.126, 12.348], [-1.164, -0.007, 12.873], [-4.627, 1.869, 12.863], [-7.58, 3.053, 12.655], [-6.355, 5.43, 12.92], [-3.187, 3.873, 13.243], [-7.934, -0.643, 13.244], [-3.668, -0.551, 13.025], [-6.74, 1.343, 14.066], [-1.867, 5.933, 13.774], [-8.46, 5.229, 14.186], [-5.597, 3.57, 14.287], [-2.402, 1.687, 14.248], [-1.181, 3.794, 14.83], [-4.312, 5.726, 14.598], [-5.685, -0.804, 14.611], [-1.432, -0.421, 15.27], [-4.625, 1.39, 15.335], [-7.766, 3.189, 15.332], [-6.503, 5.32, 15.818], [-8.033, -1.04, 15.689], [-3.468, 3.55, 15.73], [-6.886, 1.032, 16.428], [-2.211, 5.624, 16.302], [-3.711, -0.72, 16.289], [-2.485, 1.408, 16.815], [-5.675, 3.183, 16.862], [-8.8, 5.018, 16.801], [-1.297, 3.507, 17.339], [-4.45, 5.34, 17.285], [-5.978, -1.05, 17.303], [-7.938, 2.87, 17.866], [-3.234, 7.443, 17.842], [-4.772, 1.067, 17.874], [-8.271, -1.354, 18.338], [-3.572, 3.195, 18.317], [-6.721, 4.989, 18.365], [-3.944, -1.051, 18.896], [-7.039, 0.729, 18.943], [-2.359, 5.32, 18.858], [-2.7, 1.074, 19.371], [-5.832, 2.862, 19.4], [-8.991, 4.7, 19.328], [-1.463, 3.179, 19.888], [-4.644, 5.004, 19.874], [-6.191, -1.387, 19.981], [-3.474, 7.102, 20.407], [-4.986, 0.704, 20.483], [-8.103, 2.502, 20.427]]}}], "notes_on_the_results": {"notes": ["the search could add or remove atoms at the chemical potentials given, as if from a reservoir, and the interface energy includes what that gained; had the two crystals been their only source, with pure elements left over or the alloy's proportions shifted, the same cells would give 2.81 J/m², or less if those elements reacted in turn"]}, "run_times": ["structure search with the learned potential PET-MAD (215 atoms): 1,116 s on 16 vCPUs (AMD EPYC).", "r²SCAN relaxation in our DFT code (215 atoms): 703 s on 16 vCPUs (Intel Xeon).", "r²SCAN single point in our DFT code (215 atoms): 4,914 s on 16 vCPUs (AMD EPYC)."]}